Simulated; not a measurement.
{"material": "ZnSe/In₀.₄₃₇₅Ga₀.₅₆₂₅As₀.₃₁₂₅P₀.₆₈₇₅ on Ge(110)", "family": "junctions between semiconductors of different families", "design": {"substrate": "Ge", "face": "110", "first": "ZnSe", "second": "In0.4375Ga0.5625As0.3125P0.6875"}, "junction": "ZnSe/In₀.₄₃₇₅Ga₀.₅₆₂₅As₀.₃₁₂₅P₀.₆₈₇₅ on Ge(110)", "substrate": "Ge", "face": "110", "method": "VASP. Each layer is strained to the substrate's lattice and relaxed in r²SCAN+rVV10. Its band edges are HSE06's, plus the shift that spin–orbit coupling gives the valence edge in r²SCAN. A superlattice of the two, relaxed in r²SCAN, lines them up. An alloy's conduction edge is the centre of its lowest unfolded valley. Its valence edge comes from the centre of its cell's three top levels, split again by the standard three-band formula, with its parents' calculated splitting under this strain and the cell's own strength of spin–orbit coupling.", "check_against_measurements": {"summary": "Against 14 measured junctions between families, the barrier for holes missed by 0.38 eV on average and by up to 0.75. Ten have germanium or its tin alloy as one side, six of them from one laboratory, and all ten steps came out too large in size. Only two join a III–V to a II–VI, and both came out about 0.2 eV too small. The other two, with silicon and copper chloride, came out 0.6 eV too small, and silicon-rich layers were left out of these rules after that was seen. Ten were measured on (001), where the offset depends on the interface's make-up, and all were calculated on (110). Barriers for electrons missed by 0.34 on average, their changes were no better than predicting none, and the gaps weren't scored.", "properties": {"barrier for holes": {"bar": "missed, with values 0.38 eV off on average against a bar of 0.34, though its error in a change is 0.17 where predicting no change has 0.49", "least_change_taken_as_resolved": "0.65 eV"}}, "failed": {"barrier for electrons": "an error in a change of 0.34 eV, against a bar of 0.17 and 0.33 for predicting no change"}}, "limits": "The atoms are at rest and the interfaces abrupt. Each layer is taken as coherent and uniform, whether or not it could be grown so. This method's gaps are mostly too small, by up to about 0.3 eV in cubic III–V compounds, 0.5 in cubic II–VI ones and 0.9 in ZnO, so it can close a narrow gap that is really open. Real interfaces between families mix and dope each other, which is left out. Against the centre of the top levels in cells of 256 atoms, in r²SCAN without spin–orbit coupling, an alloy's valence edge was mostly within 0.04 eV, but up to 0.12 too low in alloys of very unlike anions, whose highest, partly localised level lay up to 0.18 above it. The small cell also mixes the valleys, so the conduction edge can lie 0.3 eV above the cell's lowest level, and is then uncertain by about 0.1.", "definition": "A barrier is the step in energy that a carrier meets in passing from the first layer into the second, as the mean of the superlattice's two interfaces. For electrons it is the second layer's conduction edge less the first's, and for holes the first layer's valence edge less the second's.", "barriers_eV": {"HSE06": {"electrons": -0.022, "holes": -0.78}, "HSE06 with spin–orbit coupling": {"electrons": -0.022, "holes": -0.709}}, "alignment_as_calculated": "of type I, with both carriers in the second layer, though its smaller barrier is near enough to zero for the method's error to change the type", "first_layer": {"material": "ZnSe", "cell": "four atoms", "unstrained_a_by_Vegards_law_A": 5.647, "mean_strain_in_plane_percent": 0.05, "strain_along_growth_axis_percent": -0.03, "mean_tensile_stress_in_plane_GPa": 0.1, "mean_bond_lengths_A": {"Zn–Se": 2.446}, "band_gap_eV": {"HSE06": 2.442, "HSE06 with spin–orbit coupling": 2.319}, "HSE06_valleys_above_conduction_edge_eV": {"Γ": [0.0], "L": [1.22, 1.22, 1.22, 1.22], "X": [1.38, 1.38, 1.39], "Δ": [1.51, 1.51, 1.51]}, "r2SCAN_splitting_of_top_two_valence_bands_eV": 0.002, "structure_before_relaxing": {"cell_A": [[3.995, 0.0, 0.0], [0.0, 5.65, 0.0], [0.0, 0.0, 3.992]], "symbols": ["Zn", "Se", "Zn", "Se"], "positions_A": [[0.0, 0.0, 0.998], [0.0, 1.412, 2.994], [1.998, 2.825, 2.994], [1.998, 4.238, 0.998]]}, "structure_after_relaxing": {"cell_A": [[3.995, 0.0, 0.0], [0.0, 5.65, 0.0], [0.0, 0.0, 3.992]], "symbols": ["Zn", "Se", "Zn", "Se"], "positions_A": [[0.0, 0.0, 0.998], [0.0, 1.412, 2.994], [1.998, 2.825, 2.994], [1.998, 4.238, 0.998]]}}, "second_layer": {"material": "In0.4375Ga0.5625As0.3125P0.6875", "cell": "one special quasirandom structure of 32 atoms", "unstrained_a_by_Vegards_law_A": 5.697, "mean_strain_in_plane_percent": -0.82, "strain_along_growth_axis_percent": 0.4, "mean_tensile_stress_in_plane_GPa": -1.3, "mean_bond_lengths_A": {"Ga–As": 2.438, "Ga–P": 2.375, "In–As": 2.585, "In–P": 2.525}, "band_gap_eV": {"HSE06": 1.64, "HSE06 with spin–orbit coupling": 1.588}, "HSE06_valleys_above_conduction_edge_eV": {"Γ": [0.0], "L": [0.45, 0.44, 0.29, 0.32], "X": [0.49, 0.5, 0.32], "Δ": [0.52, 0.53, 0.34]}, "splitting_of_top_two_valence_bands_from_its_parents_under_this_strain_eV": 0.055, "small_cells_own_highest_level_above_the_valence_edge_eV": -0.003, "structure_before_relaxing": {"cell_A": [[7.99, 0.0, 0.0], [0.0, 11.3, 0.0], [0.0, 0.0, 8.097]], "symbols": ["In", "P", "Ga", "P", "Ga", "P", "In", "P", "In", "P", "In", "As", "In", "P", "In", "As", "Ga", "P", "Ga", "P", "Ga", "As", "Ga", "P", "Ga", "As", "Ga", "As", "Ga", "P", "In", "P"], "positions_A": [[0.0, 0.0, 1.012], [0.0, 1.412, 3.036], [1.998, 2.825, 3.036], [1.998, 4.238, 1.012], [0.0, 0.0, 5.061], [0.0, 1.412, 7.085], [1.998, 2.825, 7.085], [1.998, 4.238, 5.061], [0.0, 5.65, 1.012], [0.0, 7.062, 3.036], [1.998, 8.475, 3.036], [1.998, 9.888, 1.012], [0.0, 5.65, 5.061], [0.0, 7.062, 7.085], [1.998, 8.475, 7.085], [1.998, 9.888, 5.061], [3.995, 0.0, 1.012], [3.995, 1.412, 3.036], [5.993, 2.825, 3.036], [5.993, 4.238, 1.012], [3.995, 0.0, 5.061], [3.995, 1.412, 7.085], [5.993, 2.825, 7.085], [5.993, 4.238, 5.061], [3.995, 5.65, 1.012], [3.995, 7.062, 3.036], [5.993, 8.475, 3.036], [5.993, 9.888, 1.012], [3.995, 5.65, 5.061], [3.995, 7.062, 7.085], [5.993, 8.475, 7.085], [5.993, 9.888, 5.061]]}, "structure_after_relaxing": {"cell_A": [[7.99, 0.0, 0.0], [0.0, 11.3, 0.0], [0.0, 0.0, 8.089]], "symbols": ["In", "P", "Ga", "P", "Ga", "P", "In", "P", "In", "P", "In", "As", "In", "P", "In", "As", "Ga", "P", "Ga", "P", "Ga", "As", "Ga", "P", "Ga", "As", "Ga", "As", "Ga", "P", "In", "P"], "positions_A": [[-0.04, 0.144, 1.03], [-0.007, 1.577, 3.126], [2.047, 2.824, 3.059], [2.076, 4.203, 1.126], [-0.087, 0.127, 5.017], [-0.117, 1.473, 6.968], [2.002, 2.841, 7.061], [2.091, 4.225, 4.947], [-0.041, 5.605, 1.057], [-0.115, 7.138, 3.048], [2.008, 8.464, 3.057], [2.09, 9.998, 1.002], [-0.034, 5.588, 5.018], [-0.005, 7.022, 7.073], [2.063, 8.429, 7.048], [1.982, 10.093, 5.058], [4.039, 0.089, 1.095], [4.006, 1.448, 3.042], [5.949, 2.824, 3.05], [5.917, 4.095, 1.012], [4.061, 0.059, 4.974], [4.106, 1.331, 7.074], [5.983, 2.844, 7.058], [5.899, 4.12, 5.054], [4.038, 5.531, 1.007], [4.112, 6.938, 3.057], [5.988, 8.501, 3.101], [5.905, 9.873, 1.112], [4.03, 5.535, 5.068], [4.011, 6.812, 7.067], [5.937, 8.469, 7.011], [5.988, 9.98, 4.949]]}}, "superlattice_before_relaxing": {"cell_A": [[7.99, 0.0, 0.0], [0.0, 11.3, 0.0], [0.0, 0.0, 32.146]], "symbols": ["Zn", "Se", "Zn", "Se", "Zn", "Se", "Zn", "Se", "Zn", "Se", "Zn", "Se", "Zn", "Se", "Zn", "Se", "Zn", "Se", "Zn", "Se", "Zn", "Se", "Zn", "Se", "Zn", "Se", "Zn", "Se", "Zn", "Se", "Zn", "Se", "Zn", "Se", "Zn", "Se", "Zn", "Se", "Zn", "Se", "Zn", "Se", "Zn", "Se", "Zn", "Se", "Zn", "Se", "Zn", "Se", "Zn", "Se", "Zn", "Se", "Zn", "Se", "Zn", "Se", "Zn", "Se", "Zn", "Se", "Zn", "Se", "In", "P", "Ga", "P", "Ga", "P", "In", "P", "In", "P", "In", "As", "In", "P", "In", "As", "Ga", "P", "Ga", "P", "Ga", "As", "Ga", "P", "Ga", "As", "Ga", "As", "Ga", "P", "In", "P", "In", "P", "Ga", "P", "Ga", "P", "In", "P", "In", "P", "In", "As", "In", "P", "In", "As", "Ga", "P", "Ga", "P", "Ga", "As", "Ga", "P", "Ga", "As", "Ga", "As", "Ga", "P", "In", "P"], "positions_A": [[7.99, 0.0, 0.998], [7.99, 1.412, 2.994], [1.998, 2.825, 2.994], [1.998, 4.238, 0.998], [7.99, 0.0, 4.99], [7.99, 1.412, 6.986], [1.998, 2.825, 6.986], [1.998, 4.238, 4.99], [7.99, 0.0, 8.981], [7.99, 1.412, 10.977], [1.998, 2.825, 10.977], [1.998, 4.238, 8.981], [7.99, 0.0, 12.973], [7.99, 1.412, 14.969], [1.998, 2.825, 14.969], [1.998, 4.238, 12.973], [7.99, 5.65, 0.998], [7.99, 7.062, 2.994], [1.998, 8.475, 2.994], [1.998, 9.888, 0.998], [7.99, 5.65, 4.99], [7.99, 7.062, 6.986], [1.998, 8.475, 6.986], [1.998, 9.888, 4.99], [7.99, 5.65, 8.981], [7.99, 7.062, 10.977], [1.998, 8.475, 10.977], [1.998, 9.888, 8.981], [7.99, 5.65, 12.973], [7.99, 7.062, 14.969], [1.998, 8.475, 14.969], [1.998, 9.888, 12.973], [3.995, 0.0, 0.998], [3.995, 1.412, 2.994], [5.993, 2.825, 2.994], [5.993, 4.238, 0.998], [3.995, 0.0, 4.99], [3.995, 1.412, 6.986], [5.993, 2.825, 6.986], [5.993, 4.238, 4.99], [3.995, 0.0, 8.981], [3.995, 1.412, 10.977], [5.993, 2.825, 10.977], [5.993, 4.238, 8.981], [3.995, 0.0, 12.973], [3.995, 1.412, 14.969], [5.993, 2.825, 14.969], [5.993, 4.238, 12.973], [3.995, 5.65, 0.998], [3.995, 7.062, 2.994], [5.993, 8.475, 2.994], [5.993, 9.888, 0.998], [3.995, 5.65, 4.99], [3.995, 7.062, 6.986], [5.993, 8.475, 6.986], [5.993, 9.888, 4.99], [3.995, 5.65, 8.981], [3.995, 7.062, 10.977], [5.993, 8.475, 10.977], [5.993, 9.888, 8.981], [3.995, 5.65, 12.973], [3.995, 7.062, 14.969], [5.993, 8.475, 14.969], [5.993, 9.888, 12.973], [7.951, 0.144, 16.997], [7.984, 1.577, 19.093], [2.047, 2.824, 19.026], [2.076, 4.203, 17.093], [7.904, 0.127, 20.984], [7.873, 1.473, 22.935], [2.002, 2.841, 23.028], [2.091, 4.225, 20.914], [7.95, 5.605, 17.024], [7.875, 7.138, 19.015], [2.008, 8.464, 19.024], [2.09, 9.998, 16.969], [7.956, 5.588, 20.985], [7.985, 7.022, 23.04], [2.063, 8.429, 23.015], [1.982, 10.093, 21.025], [4.039, 0.089, 17.062], [4.006, 1.448, 19.009], [5.949, 2.824, 19.017], [5.917, 4.095, 16.979], [4.061, 0.059, 20.941], [4.106, 1.331, 23.042], [5.983, 2.844, 23.025], [5.899, 4.12, 21.021], [4.038, 5.531, 16.974], [4.112, 6.938, 19.024], [5.988, 8.501, 19.068], [5.905, 9.873, 17.079], [4.03, 5.535, 21.035], [4.011, 6.812, 23.034], [5.937, 8.469, 22.978], [5.988, 9.98, 20.916], [7.951, 0.144, 25.086], [7.984, 1.577, 27.182], [2.047, 2.824, 27.115], [2.076, 4.203, 25.182], [7.904, 0.127, 29.073], [7.873, 1.473, 31.024], [2.002, 2.841, 31.118], [2.091, 4.225, 29.004], [7.95, 5.605, 25.114], [7.875, 7.138, 27.105], [2.008, 8.464, 27.114], [2.09, 9.998, 25.059], [7.956, 5.588, 29.074], [7.985, 7.022, 31.13], [2.063, 8.429, 31.105], [1.982, 10.093, 29.114], [4.039, 0.089, 25.151], [4.006, 1.448, 27.098], [5.949, 2.824, 27.107], [5.917, 4.095, 25.068], [4.061, 0.059, 29.031], [4.106, 1.331, 31.131], [5.983, 2.844, 31.115], [5.899, 4.12, 29.11], [4.038, 5.531, 25.064], [4.112, 6.938, 27.113], [5.988, 8.501, 27.158], [5.905, 9.873, 25.169], [4.03, 5.535, 29.125], [4.011, 6.812, 31.123], [5.937, 8.469, 31.068], [5.988, 9.98, 29.006]]}, "superlattice_after_relaxing": {"cell_A": [[7.99, 0.0, 0.0], [0.0, 11.3, 0.0], [0.0, 0.0, 32.146]], "symbols": ["Zn", "Se", "Zn", "Se", "Zn", "Se", "Zn", "Se", "Zn", "Se", "Zn", "Se", "Zn", "Se", "Zn", "Se", "Zn", "Se", "Zn", "Se", "Zn", "Se", "Zn", "Se", "Zn", "Se", "Zn", "Se", "Zn", "Se", "Zn", "Se", "Zn", "Se", "Zn", "Se", "Zn", "Se", "Zn", "Se", "Zn", "Se", "Zn", "Se", "Zn", "Se", "Zn", "Se", "Zn", "Se", "Zn", "Se", "Zn", "Se", "Zn", "Se", "Zn", "Se", "Zn", "Se", "Zn", "Se", "Zn", "Se", "In", "P", "Ga", "P", "Ga", "P", "In", "P", "In", "P", "In", "As", "In", "P", "In", "As", "Ga", "P", "Ga", "P", "Ga", "As", "Ga", "P", "Ga", "As", "Ga", "As", "Ga", "P", "In", "P", "In", "P", "Ga", "P", "Ga", "P", "In", "P", "In", "P", "In", "As", "In", "P", "In", "As", "Ga", "P", "Ga", "P", "Ga", "As", "Ga", "P", "Ga", "As", "Ga", "As", "Ga", "P", "In", "P"], "positions_A": [[7.96, 0.07, 0.885], [7.987, 1.38, 2.973], [1.99, 2.789, 3.018], [1.995, 4.25, 1.052], [7.985, -0.034, 4.971], [7.984, 1.381, 6.974], [1.993, 2.791, 7.001], [1.994, 4.205, 5.009], [7.984, -0.028, 8.975], [7.99, 1.378, 10.974], [2.0, 2.789, 10.997], [1.996, 4.203, 8.998], [7.992, -0.037, 12.972], [7.991, 1.513, 14.886], [2.033, 2.898, 15.089], [2.008, 4.2, 12.993], [7.967, 5.661, 0.961], [7.982, 7.004, 3.017], [1.988, 8.416, 3.026], [1.983, 9.933, 1.106], [7.982, 5.606, 5.013], [7.984, 7.028, 6.997], [1.996, 8.435, 6.988], [1.994, 9.851, 5.001], [7.984, 5.608, 8.983], [7.989, 7.032, 10.966], [1.999, 8.441, 10.948], [1.996, 9.863, 8.968], [7.997, 5.598, 12.942], [7.993, 7.078, 14.894], [2.04, 8.468, 14.952], [2.005, 9.852, 12.935], [4.016, 0.008, 0.996], [3.991, 1.39, 3.017], [5.992, 2.784, 2.972], [5.996, 4.171, 0.937], [3.99, -0.033, 5.006], [3.992, 1.382, 7.0], [5.986, 2.795, 6.977], [5.985, 4.201, 4.972], [3.995, -0.028, 8.996], [3.998, 1.381, 11.0], [5.993, 2.793, 10.993], [5.988, 4.198, 8.985], [3.997, -0.036, 12.996], [4.004, 1.404, 14.995], [5.964, 2.89, 15.077], [5.992, 4.204, 12.991], [4.019, 5.661, 0.877], [3.993, 7.006, 2.954], [5.991, 8.408, 3.033], [6.0, 9.882, 1.083], [3.991, 5.618, 4.971], [3.993, 7.022, 6.982], [5.986, 8.441, 6.996], [5.987, 9.853, 5.002], [3.995, 5.617, 8.988], [3.996, 7.03, 10.992], [5.991, 8.447, 10.986], [5.989, 9.857, 8.989], [3.999, 5.603, 12.982], [3.999, 6.949, 15.04], [5.958, 8.472, 15.021], [5.989, 9.849, 12.988], [7.974, 0.088, 17.102], [7.983, 1.612, 19.116], [2.048, 2.86, 19.012], [2.082, 4.179, 17.041], [7.904, 0.16, 21.002], [7.876, 1.503, 22.949], [2.001, 2.876, 23.014], [2.09, 4.263, 20.902], [7.97, 5.585, 17.075], [7.88, 7.197, 18.996], [2.008, 8.534, 18.967], [2.091, 9.957, 16.829], [7.956, 5.637, 20.971], [7.989, 7.057, 23.038], [2.063, 8.467, 23.004], [1.98, 10.124, 21.006], [4.008, 0.065, 17.095], [4.002, 1.47, 19.007], [5.944, 2.861, 19.043], [5.908, 4.141, 17.042], [4.061, 0.086, 20.944], [4.107, 1.368, 23.034], [5.988, 2.877, 23.032], [5.901, 4.158, 21.038], [4.016, 5.522, 17.118], [4.102, 7.004, 19.071], [5.986, 8.567, 19.015], [5.898, 9.874, 16.979], [4.028, 5.572, 21.056], [4.014, 6.856, 23.039], [5.943, 8.506, 22.964], [5.992, 10.011, 20.899], [7.957, 0.171, 25.097], [7.989, 1.618, 27.182], [2.051, 2.868, 27.095], [2.08, 4.242, 25.164], [7.91, 0.164, 29.066], [7.874, 1.375, 31.092], [1.975, 2.765, 31.004], [2.091, 4.269, 28.988], [7.954, 5.645, 25.119], [7.882, 7.168, 27.12], [2.018, 8.492, 27.129], [2.093, 10.022, 25.065], [7.961, 5.641, 29.115], [7.981, 6.999, 31.225], [2.019, 8.434, 31.085], [1.985, 10.132, 29.129], [4.037, 0.123, 25.14], [4.006, 1.483, 27.08], [5.951, 2.86, 27.089], [5.921, 4.135, 25.063], [4.068, 0.103, 29.016], [4.101, 1.32, 31.126], [6.006, 2.774, 31.007], [5.912, 4.152, 29.091], [4.041, 5.569, 25.054], [4.119, 6.962, 27.097], [5.993, 8.53, 27.143], [5.906, 9.907, 25.157], [4.037, 5.58, 29.119], [4.013, 6.914, 31.064], [5.982, 8.474, 30.993], [6.0, 10.024, 28.978]]}, "run_times": ["r²SCAN+rVV10 relaxation of a strained layer in VASP, 2 runs (4 to 32 atoms): 89 to 1,869 s each on 16 vCPUs (AMD EPYC).", "r²SCAN and HSE06 levels of a strained layer in VASP, 2 runs (4 to 32 atoms): 162 to 2,339 s each on 16 vCPUs (AMD EPYC).", "r²SCAN levels of a strained layer, without and with spin–orbit coupling, in VASP, 2 runs (4 to 32 atoms): 37 to 715 s each on 16 vCPUs (AMD EPYC, Intel Xeon).", "r²SCAN relaxation of the superlattice in VASP, 2 runs (128 atoms): 1,959 to 5,550 s each on 60 vCPUs (AMD EPYC, Intel Xeon)."]}